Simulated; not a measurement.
{"formula": "Bi2FeInO6", "space_group": "R3", "property": "band gap", "method": {"name": "HSE06, without phonons or spin–orbit coupling, but for the values that name the coupling", "program": "dft", "known_error": "In our tests on 44 magnetic insulators of 3d metals, HSE06 missed the measured gap, mostly an edge of absorption, by 0.7 eV on average, and was usually too wide."}, "notes": ["Whether the gap is direct is judged in the zone of the magnetic cell, which is twice as large as the crystal's primitive cell and folds its bands.", "Excitations within a partly filled d shell can absorb light far below this gap.", "That is with the moments along c, and is only an estimate, since a magnet's band edges may be other states in the two methods.", "The remaining notes are on the crystal's structure and ground state.", "r²SCAN+U can choose the wrong magnetic order, or give one to a crystal that really has none."], "structure": {"cell": {"a": 5.732, "c": 14.276}, "sites": [["Bi", "3a", 0, 0, 0], ["Bi", "3a", 0, 0, 0.4986], ["Fe", "3a", 0, 0, 0.2174], ["In", "3a", 0, 0, 0.7186], ["O", "9b", 0.0976, 0.3484, 0.2776], ["O", "9b", 0.0997, 0.7285, 0.7812]], "relaxed_in": "r²SCAN+U (U = 2.5 eV on Fe)", "starting_structure": "a calculated one from the Alexandria database"}, "values": {"band_gap_eV": 3.48, "gap_type": "indirect", "least_direct_gap_eV": 3.51, "band_gap_with_spin_orbit_eV": 3.39, "sizes_of_the_largest_moments_within_atomic_spheres_μB": {"Fe": 4.0, "O": 0.12}}, "ground_state": {"method": "r²SCAN+U", "program": "dft", "energy_above_hull_meV_per_atom": 38, "band_gap_eV": 2.61, "band_gap_with_spin_orbit_eV": 2.51, "magnetic_order": "antiferromagnetic"}, "notes_on_the_results": {"notes": ["The gap with spin–orbit coupling is HSE06's, less the 0.09 eV that the coupling takes from the gap in r²SCAN+U on this structure."]}, "run_times": {"this_property": ["HSE06 single point with band energies (20 atoms, 24 k-points, bands at 8 k-points, spin-polarised): 84 s on 16 vCPUs (AMD EPYC)."]}}